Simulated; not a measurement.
{"formula": "FeI2", "space_group": "C2/m", "property": "an insulator's band gap by Slater's half-occupation idea, a semilocal stand-in for GW", "method": {"name": "the DFT-1/2 method, starting from the crystal as relaxed in r²SCAN+U+rVV10 (U = 2.5 eV on Fe)", "program": "VASP 6.6.1; Quantum ESPRESSO 7.5 for the free atoms' tabulated potentials", "in_general": "Ferreira, Marques and Teles's method (2008) adds to PBEsol the change in an atom's potential on losing half an electron, cut off to give the widest gap. It is self-consistent, without spin–orbit coupling. Against Tran and Blaha's measured gaps (2017), ours average 0.3 eV too wide for 32 semiconductors (at worst 1.0), and too narrow for five wide-gap oxides (0.5), seven wide-gap halides (1.0), and copper(I) oxide and halides (0.9). Quantum ESPRESSO's atomic code gives that change in the potential, and VASP the levels. Our own scripts trim the change, add it to the PAW data, choose the shells and radii, and find the band edges.", "caveats": ["The method is poor for magnets. In our tests the gaps of Fe₂O₃, MnO and NiO lay 0.6, 1.6 and 3.3 eV under the measured ones, Cr₂O₃'s wasn't widened, and CoO's and EuO's stayed closed. Both spins have the same correction here, but Doumont, Tran and Blaha (2019) did little better on the first five with one that depends on the spin. It can also err the other way: ferromagnetic GdN got a least direct gap of 1.9 eV, for a measured optical gap of 0.9 (Trodahl et al., 2007)."]}, "notes": ["The method is poor for magnets. In our tests the gaps of Fe₂O₃, MnO and NiO lay 0.6, 1.6 and 3.3 eV under the measured ones, Cr₂O₃'s wasn't widened, and CoO's and EuO's stayed closed. Both spins have the same correction here, but Doumont, Tran and Blaha (2019) did little better on the first five with one that depends on the spin. It can also err the other way: ferromagnetic GdN got a least direct gap of 1.9 eV, for a measured optical gap of 0.9 (Trodahl et al., 2007)."], "values": {"band_gap_in_PBEsol-1/2_in_eV": null, "excess_of_the_least_direct_gap_over_the_band_gap_in_PBEsol-1/2_in_eV": null}, "structure": {"cell": {"a": 7.097, "b": 4.024, "c": 6.782, "beta": 90.2}, "sites": [["Fe", "2a", 0, 0, 0], ["I", "4i", 0.3333, 0, 0.7599]], "relaxed_in": "r²SCAN+U+rVV10 (U = 2.5 eV on Fe)", "starting_structure": "a calculated one from the Materials Project"}, "notes_on_the_results": {"notes": ["Band gap in PBEsol-1/2, by VASP, on the structure and in the magnetic order that r²SCAN+U+rVV10 gave: not settled, since it ended without a gap, and its open shell may be in other orbitals than the ground state's: it began from free atoms.", "Moments within atomic spheres in PBEsol-1/2: Fe 2.97 μB (r²SCAN+U+rVV10 has 3.65), I 0.19 μB (r²SCAN+U+rVV10 has 0.09)."]}, "run_times": {"this_calculation": ["VASP, PBEsol-1/2 ground state and band-edge search, with the coarser runs that choose the correction (6 atoms, 48 k-points, spin-polarised): 67 min on 16 vCPUs (AMD EPYC)."]}}